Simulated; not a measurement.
{"formula": "KInBrCl", "space_group": "P4mm", "property": "electric field gradients and quadrupole couplings", "method": {"name": "r²SCAN+rVV10", "program": "dft", "known_error": "In our tests on 74 crystals, 83 quadrupole couplings of various elements lay typically 10% from the measured ones, and within 25% four times in five, though small ones can be far off."}, "notes": ["The gradients are for atoms at rest. Vzz is the tensor's principal value of largest size. A coupling is the size of eQVzz/h, for the isotope's tabulated quadrupole moment Q (Stone, IAEA, INDC(NDS)-0833, 2021).", "Spin–orbit coupling is left out, which can move the gradients at and beside In. In our tests it moved some heavy elements' by next to nothing, and Bi's in Bi₂Se₃ by over half.", "The remaining notes are on the crystal's structure and ground state.", "The gap of a halide in r²SCAN+rVV10 is typically 25 to 35% too narrow, by our tests."], "values": {"sites": {"K": {"Vzz_1e21_V_per_m2": -0.46, "asymmetry": 0.0, "isotope": "39K", "quadrupole_coupling_size_MHz": 0.667, "highest_NQR_line_MHz": 0.333}, "In": {"Vzz_1e21_V_per_m2": -2.63, "asymmetry": 0.0, "isotope": "115In", "quadrupole_coupling_size_MHz": 49.2, "highest_NQR_line_MHz": 8.2}, "Br": {"Vzz_1e21_V_per_m2": -6.38, "asymmetry": 0.0, "isotope": "79Br", "quadrupole_coupling_size_MHz": 47.7, "highest_NQR_line_MHz": 23.8}, "Cl": {"Vzz_1e21_V_per_m2": 3.53, "asymmetry": 0.0, "Vzz_axis": "along c (towards a neighbouring In)", "isotope": "35Cl", "quadrupole_coupling_size_MHz": 6.98, "highest_NQR_line_MHz": 3.49}}}, "structure": {"cell": {"a": 4.517, "c": 6.487}, "sites": [["K", "1a", 0, 0, 0], ["In", "1b", 0.5, 0.5, 0.5147], ["Br", "1a", 0, 0, 0.4912], ["Cl", "1b", 0.5, 0.5, 0.0761]], "relaxed_in": "r²SCAN+rVV10", "starting_structure": "a calculated one from the Alexandria database"}, "ground_state": {"method": "r²SCAN+rVV10", "program": "dft", "energy_above_hull_meV_per_atom": 56, "magnetic_order": "none"}, "notes_on_the_results": {"notes": ["By Löwdin's projections, Cl's p orbital along the axis of Vzz holds 1.80 electrons, and the two across it 1.93 each on average. These counts move charge from anions to cations, so they compare only between sites with like neighbours, and to about 0.03 electron. In our tests an imbalance of under 0.2 electron followed the gradient poorly."]}, "run_times": {"this_property": ["r²SCAN+rVV10 single point with electric field gradients (4 atoms, 256 k-points): 11 s on 4 vCPUs (Intel Xeon).", "r²SCAN+rVV10 single point (4 atoms, 256 k-points): 11 s on 4 vCPUs (Intel Xeon).", "Together these used 88 vCPU-seconds."]}}